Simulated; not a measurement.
{"formula": "CaH2", "space_group": "Pnma", "property": "relaxed structure and ground state", "method": {"name": "r²SCAN", "program": "ABINIT 10.8.3", "in_general": "The crystal is relaxed with density functional theory in ABINIT, a plane-wave PAW code, using r²SCAN, a meta-GGA functional, with spin. DFT starts from a learned potential's guess (PET-MAD or PET-OMat) where that lies near the starting structure, and from the starting structure too where the guess goes far. A few collinear magnetic orders are tried wherever a moment survives, and the relaxation keeps the starting symmetry unless such an order lowers it. All this is at 0 K, for perfectly ordered crystals, without zero-point energy, spin–orbit coupling, a Hubbard U or long-range dispersion forces. ABINIT's PAW files are the JTH set, which was made with PBE."}, "structure": {"cell": {"a": 5.885, "b": 3.555, "c": 6.762}, "sites": [["Ca", "4c", 0.2392, 0.25, 0.1109], ["H", "4c", 0.3555, 0.25, 0.4276], ["H", "4c", 0.4737, 0.25, 0.8237]], "relaxed_in": "r²SCAN", "starting_structure": "a measured one from the Crystallography Open Database", "before_relaxation": {"space_group": "Pnma", "cell": {"a": 5.97, "b": 3.602, "c": 6.834}, "sites": [["Ca", "4c", 0.2396, 0.25, 0.1099], ["H", "4c", 0.362, 0.25, 0.428], ["H", "4c", 0.471, 0.25, 0.828]]}}, "values": {"volume_Å3_per_atom": 11.79, "density_g_per_cm3": 1.98, "formation_energy_eV_per_atom": -0.673, "band_gap_eV": 3.5, "least_direct_gap_eV": 4.22, "magnetic_order": "none"}, "measured": ["Measured at 150 K: a = 5.970 Å, b = 3.602 Å and c = 6.834 Å (Lang et al., Journal of the American Chemical Society, 2010; COD 4103660). The relaxed volume is 3.7% smaller. In the measured cell, the relaxed fractional coordinates put every atom within 0.04 Å of its measured place."], "notes_on_the_results": {"notes": ["Relaxed CaH₂: space group Pnma, 12 atoms in the primitive cell, 11.79 Å³ per atom, 1.98 g/cm³", "Neighbours: Ca has 9 H at 2.24 to 2.61 Å. H1 has 4 Ca (2 at 2.24, 1 at 2.25 and 1 at 2.27 Å). H2 has 5 Ca (1 at 2.38, 2 at 2.49 and 2 at 2.61 Å). The shortest Ca–Ca distance is 3.49 Å.", "Formation energy: −0.673 eV per atom, from fcc Ca (space group Fm-3m) and H₂ molecules.", "Magnetism: no moments survive from a start with parallel spins.", "Band gap (r²SCAN): 3.50 eV, indirect, from a point near k = (0.33, 0, 0) to a point near k = (0.43, 0.38, 0). The least direct gap is 4.22 eV, at a point near k = (0.2, 0, 0.32). Here k is in the reciprocal axes of the conventional cell."]}, "run_times": {"this_calculation": ["ABINIT, r²SCAN single point, 2 runs (12 atoms): 72 s (144 k-points) and 1.7 min (45 k-points, spin-polarised, light settings) on 16 vCPUs.", "The learned potential PET-OMat, finite-difference Hessian to precondition DFT's relaxation (12 atoms): 12 s on 4 vCPUs (AMD EPYC).", "ABINIT, r²SCAN relaxation (12 atoms, 45 k-points, 3 steps): 2.5 min on 16 vCPUs (AMD EPYC).", "ABINIT, r²SCAN single point with band energies (12 atoms, 60 k-points, bands at 140 k-points): 1.9 min on 16 vCPUs (Intel Xeon).", "Together these used 2.0 vCPU-hours."]}}